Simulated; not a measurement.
{"formula": "HfS3", "space_group": "Cmcm", "property": "spin–orbit splittings at the band edges", "method": {"name": "r²SCAN with spin–orbit coupling", "program": "dft", "known_error": "In our tests on 11 semiconductors with no atom heavier than tellurium, r²SCAN's split-off energies were typically 5% under the measured ones (in Carrier and Wei, arXiv:cond-mat/0403409), while its gaps are usually too narrow, and its spin splittings have had only one test against measurement (Sakano et al., arXiv:1205.3005)."}, "notes": ["The bands, and so the gap, were made self-consistent with spin–orbit coupling, with no atom moved.", "The crystal has an inversion, which with time reversal keeps every level twofold, so no band's spins are split.", "Coordinates of k are in the reciprocal axes of the conventional cell.", "The remaining notes are on the crystal's structure and ground state.", "The gap in r²SCAN+rVV10 is typically 20 to 30% too narrow, by our tests."], "caution": "The crystal's structure or ground state is in some doubt; see the notes after the results.", "values": {"r²SCAN_gap_without_the_coupling_eV": 1.25, "r²SCAN_gap_with_the_coupling_eV": 1.25, "valence_top_at": "zone-boundary point k = (0, 1, 0)", "conduction_bottom_at": "zone-boundary point k = (0, 1, 0)", "valence_spin_splitting_meV": 0, "valence_spin_splitting_coefficient_α_eV_Å": 0, "conduction_spin_splitting_meV": 0, "conduction_spin_splitting_coefficient_α_eV_Å": 0}, "measured": ["Measured on HfS3 (ZrSe3 type, P21/m): optical gap 1.95 eV (diffuse reflectance spectroscopy)."], "structure": {"cell": {"a": 5.1, "b": 18.193, "c": 3.596}, "sites": [["Hf", "4c", 0, 0.1742, 0.25], ["S", "4c", 0, 0.7239, 0.25], ["S", "8g", 0.2042, 0.9111, 0.25]], "relaxed_in": "r²SCAN+rVV10", "starting_structure": "a calculated one from the Alexandria database"}, "ground_state": {"method": "r²SCAN+rVV10", "program": "dft", "energy_above_hull_meV_per_atom": 8, "magnetic_order": "none"}, "notes_on_the_results": {"notes": ["Without the coupling, neither edge is a threefold level that lies clear of the other bands, so no split-off energy is given.", "The remaining notes are on the crystal's structure and ground state.", "The crystal lies 8 meV per atom above another structure of this formula, one from the Materials Project in space group P2_1/m."]}, "run_times": {"this_property": ["r²SCAN single point, 2 runs (8 atoms): 8 s (60 k-points) and 10 s (224 k-points) on 4 vCPUs (AMD EPYC).", "r²SCAN single point with band energies, 2 runs (8 atoms, 60 k-points): 6 s (bands at 4 k-points) and 10 s (bands at 68 k-points) on 4 vCPUs (AMD EPYC).", "r²SCAN+SOC single point with band energies (8 atoms, 60 k-points, with a search for the band edges over many further k-points): 11 s on 16 vCPUs (AMD EPYC).", "Together these used 5.2 vCPU-minutes."]}}